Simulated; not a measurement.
{"formula": "RbNa2MoF6", "space_group": "Pnnm", "property": "relaxed structure and formation energy", "method": {"name": "r²SCAN+U (U = 2.7 eV on Mo)", "program": "dft", "known_error": "On oxides and halides with a U in our tests, it missed measured formation enthalpies by 0.03 eV per atom and volumes by 1% on average. Its competing phases and elements may have used any of our builds. Put on one zero, their energies agreed within 0.13 meV per atom in nine of ten, but about one magnetic run in fifty ended in another state."}, "notes": ["A learned potential took the relaxation's first steps, and DFT finished it. No distortion of lower symmetry was looked for, except any that an order of spins or orbitals brings, so the crystal may be unstable against one.", "The hull is built from a list of measured and predicted phases of these elements, in the same method. Most of those were relaxed by a learned potential and then loosely by DFT, which in a few left the potential's cell as it was.", "The energies of the metals with a U, and of O₂, F₂ and Cl₂, each have a shift that is fitted to measured formation enthalpies.", "In our tests on fluorides of Cr and Co, the method favoured the metal's higher valence by about 0.2 eV per metal atom, which bears on the energy above the hull.", "A label such as F1 counts that element's sites, in the structure's order.", "The formation energy is relative to bcc Rb, bcc Na, Mo's fitted energy and F₂'s fitted energy.", "Our list of phases has no other structure of this formula, so none was compared.", "The gap in r²SCAN+U may be too narrow, but a U on Mo or W can also open a gap in a crystal that is really a metal.", "r²SCAN+U can choose the wrong magnetic order, or give one to a crystal that really has none."], "caution": "Some of these results are doubtful; see the notes after them.", "values": {"formation_energy_eV_per_atom": -2.94, "energy_above_hull_meV_per_atom": 52, "band_gap_eV": 3.79, "gap_is_direct": false, "least_direct_gap_eV": 3.9, "density_g_per_cm3": 3.6, "volume_Å3_per_atom": 15.73, "magnetic_order": "ferromagnetic", "kind_of_order_is_decided_in_this_method": false, "net_moment_μB_per_formula_unit": 3.0, "dimensions_of_bonding": 3, "is_polar": false, "nearest_neighbours_Å": {"Mo–F": 2.04, "Na–F": 2.26, "Rb–F": 2.56}, "neighbours": {"Rb": "10 F (2 at 2.56, 4 at 3.16 and 4 at 3.19 Å, the nearest two 180° apart)", "Na": "6 F (2 at 2.26, 2 at 2.30 and 2 at 2.50 Å)", "Mo": "6 F (2 at 2.04 and 4 at 2.09 Å) [MoF₆ octahedron, angles 84 to 96°]", "F1": "1 Mo at 2.04 Å, 2 Na at 2.26 Å and 1 Rb at 2.56 Å", "F2": "1 Mo at 2.09 Å, 2 Na at 2.30 and 2.50 Å and 2 Rb at 3.16 and 3.19 Å"}, "shortest_distances_of_other_pairs_Å": {"Na–Mo": 3.46, "Na–Na": 3.55, "Rb–Na": 3.62}, "lowest_mixture_of_other_formulas": [{"formula": "Na3MoF6", "space_group": "P2_1/c", "share_of_atoms": 0.5, "formation_energy_eV_per_atom": -2.955, "structure_is_by_analogy": true}, {"formula": "Rb2NaMoF6", "space_group": "Fm-3m", "share_of_atoms": 0.5, "formation_energy_eV_per_atom": -3.028, "structure_is_from": "the Materials Project"}], "energy_above_that_mixture_meV_per_atom": 52}, "structure": {"cell": {"a": 5.927, "b": 6.304, "c": 8.422}, "sites": [["Rb", "2a", 0, 0, 0], ["Na", "4f", 0, 0.5, 0.211], ["Mo", "2b", 0, 0, 0.5], ["F", "4g", 0.1873, 0.3654, 0], ["F", "8h", 0.1406, 0.1999, 0.3294]], "relaxed_in": "r²SCAN+U (U = 2.7 eV on Mo)", "before_relaxation": {"source": "a calculated one from the Alexandria database", "space_group": "P2_1/c", "cell": {"a": 6.163, "b": 6.316, "c": 10.586, "beta": 124.77}, "sites": [["Rb", "2a", 0, 0, 0], ["Na", "4e", 0.2359, 0.0137, 0.7131], ["Mo", "2d", 0.5, 0, 0.5], ["F", "4e", 0.1654, 0.125, 0.4771], ["F", "4e", 0.256, 0.7407, 0.371], ["F", "4e", 0.4306, 0.1557, 0.3021]]}}, "notes_on_the_results": {"notes": ["The lowest orders that were compared lie within 1 meV per magnetic atom of each other, so in this method the crystal would order only below about 10 K, if at all, unless other pairs of spins couple more strongly.", "The crystal's relaxation moved far from the starting structure.", "The crystal's relaxation began in space group P2_1/c with 20 atoms in the primitive cell, and ended within 0.03 Å of the higher symmetry of space group Pnnm.", "Through its 6 F, Na shares edges with 1 Na and 2 Mo, and corners with 4 Na (Na–F–Na 132°) and 2 Mo. Through its 6 F, Mo shares edges with 4 Na, and corners with 4 Na. That count leaves out Rb.", "The magnetic order is undecided, since the lowest states are too close to rank with confidence.", "Occupations of the d shells' natural orbitals, out of 1 for each spin, with U = 2.7 eV on Mo: Mo, majority 0.99 × 2, 0.98, 0.23 × 2 and minority 0.21, 0.20, 0.10, 0.09 × 2.", "The band gap is indirect, from the zone-boundary point k = (0.5, 0, 0.5) to Γ. Both edges of the gap belong to the majority spin. The least direct gap within one spin lies at Γ. Here k is in the reciprocal axes of the conventional cell."]}, "run_times": {"relaxation_and_ground_state": ["The learned potential PET-MAD, first guess at the structure, which DFT may not use (20 atoms): 13 s on 4 vCPUs (AMD EPYC).", "r²SCAN+U single point, 5 runs (20 atoms): from 16 s (36 k-points, light settings) to 35 s (36 k-points, spin-polarised) on 4 vCPUs (Intel Xeon), summing to 2.1 min.", "r²SCAN+U single point, 5 runs (spin-polarised, light settings): from 11 s (20 atoms, 36 k-points) to 15 s (40 atoms, 16 k-points) on 16 vCPUs (Intel Xeon), summing to 62 s.", "r²SCAN+U relaxation, 7 runs (spin-polarised): from 15 s (20 atoms, 120 k-points, 2 steps) to 93 s (40 atoms, 16 k-points, 8 steps) on 16 vCPUs, summing to 5.4 min.", "r²SCAN+U single point with band energies, 2 runs (20 atoms, 120 k-points, spin-polarised): 16 s (bands at 20 k-points) and 41 s (bands at 93 k-points) on 16 vCPUs (Intel Xeon).", "Together these used 2.1 vCPU-hours."]}}